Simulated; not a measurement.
{"material": "amorphous Y₀.₇Ta₀.₃O₁.₈ on 4H-SiC", "family": "amorphous insulators on GaN and silicon carbide", "design": {"channel": "4H-SiC", "host": "Y", "guest": "Ta", "share": 0.3, "nitrogen": 0}, "what": "one periodic stack of amorphous Y₀.₇Ta₀.₃O₁.₈ and 4H-SiC(0001), with two interfaces", "formula": "Ta10Y24C120H24O73Si120", "method": "Quenched from the melt with the learned potential PET-MAD, and partly relaxed in r²SCAN with the channel's inner planes held. The barriers use this stack's line-up, HSE06 edges for the channel, and dielectric-dependent PBE0 edges for the vibrating glass. The channel is two mirrored halves, whose backs are capped with hydrogen and face each other across a gap.", "check_against_measurements": {"summary": "Barriers for holes were compared with 18 photoemission values from three groups, mostly of simple oxides on GaN. A change of insulator within one group's values was 0.63 eV off, against 1.03 eV for predicting no change, but among the metal oxides alone it was hardly better than predicting no change. Barriers for electrons failed the same check (1.6 eV off, no better than no change), and oxynitrides, the interface's own dipole and the other properties are unchecked.", "properties": {"barrier for holes": {"bar": "missed, with an error in a change of 0.63 eV, where 0.5 was allowed and predicting no change gives 1.03", "least_change_taken_as_resolved": "0.65 eV"}}, "failed": {"barrier for electrons": "an error in a change of 1.63 eV, against a bar of 0.50 and 1.60 for predicting no change"}}, "known_limit": "Against 12 measured cases on GaN and SiC, ten of this method's conduction edges were within about 0.8 eV, as often high as low. MgO's was about 3 eV too low, and that of an oxide of Al and Ti 1.5 eV too high. So a change in the barrier for electrons between insulators was no better than predicting none.", "caveats": ["By our own rule, a cell is partly crystallised if its cations' strongest Bragg peak is over half a perfect crystal's. Glassy ones have 0.15 to 0.4 of it, and some lie between.", "The hybrid's gaps of these glasses can miss those of real films by about 2 eV either way. Silica's is 9.9 eV against a measured 8.9 (Afanas'ev and Stesmans, 2000), and MgO's barriers on GaN are 2.3 eV for holes and 0.1 for electrons, against a measured 1.2 and 2.8 (Supardan and colleagues, 2019)."], "quench_ps": 13.8, "partly_crystallised": false, "strongest_bragg_peak_of_the_cations": 0.369, "barriers_ev": {"electrons": 0.486, "holes": 2.249}, "r2scan_gap_at_one_k_point_ev": 1.863, "largest_force_left_ev_angstrom": 0.541, "structure_from_learned_potential": {"lattice_angstrom": [[9.228, 5.328, 0.0], [-9.228, 5.328, 0.0], [0.0, 0.0, 45.02]], "sites_fractional": [["Si", 0.005, 0.4998, 0.6094], ["Si", 0.1641, 0.8356, 0.611], ["Si", 0.9967, 0.9962, 0.6084], ["Si", 0.165, 0.3277, 0.6101], ["Si", 0.3322, 0.6674, 0.6107], ["Si", 0.3339, 0.1664, 0.601], ["Si", 0.4955, 0.5012, 0.6087], ["Si", 0.668, 0.8308, 0.6085], ["Si", 0.4988, 0.9987, 0.6109], ["Si", 0.6708, 0.3351, 0.6109], ["Si", 0.8325, 0.6617, 0.6088], ["Si", 0.8284, 0.1666, 0.6105], ["C", 0.1685, 0.6712, 0.5958], ["C", 0.3328, 0.9981, 0.5952], ["C", 0.1653, 0.1636, 0.5942], ["C", 0.3284, 0.4988, 0.5952], ["C", 0.4995, 0.8329, 0.5961], ["C", 0.5021, 0.3351, 0.5958], ["C", 0.6656, 0.6633, 0.5944], ["C", 0.8327, 0.0015, 0.595], ["C", 0.6631, 0.1659, 0.5958], ["C", 0.835, 0.4969, 0.5949], ["C", 0.9986, 0.8313, 0.5951], ["C", 0.9993, 0.3295, 0.5958], ["Si", 0.1669, 0.6676, 0.5536], ["Si", 0.3331, 0.9987, 0.5524], ["Si", 0.1657, 0.1663, 0.5519], ["Si", 0.332, 0.5005, 0.5533], ["Si", 0.4998, 0.8332, 0.5536], ["Si", 0.5015, 0.3345, 0.5525], ["Si", 0.6665, 0.6663, 0.5528], ["Si", 0.8329, 0.0005, 0.5531], ["Si", 0.6665, 0.1666, 0.5536], ["Si", 0.8338, 0.4991, 0.5532], ["Si", 0.9995, 0.8323, 0.5531], ["Si", 0.9997, 0.3326, 0.5535], ["C", 0.1667, 0.5, 0.5389], ["C", 0.3333, 0.8333, 0.5389], ["C", 0.1667, 1.0, 0.5389], ["C", 0.3333, 0.3333, 0.5389], ["C", 0.5, 0.6667, 0.5389], ["C", 0.5, 0.1667, 0.5389], ["C", 0.6667, 0.5, 0.5389], ["C", 0.8333, 0.8333, 0.5389], ["C", 0.6667, 1.0, 0.5389], ["C", 0.8333, 0.3333, 0.5389], ["C", 0.0, 0.6667, 0.5389], ["C", 0.0, 0.1667, 0.5389], ["Si", 0.1667, 0.5, 0.4969], ["Si", 0.3333, 0.8333, 0.4969], ["Si", 0.1667, 1.0, 0.4969], ["Si", 0.3333, 0.3333, 0.4969], ["Si", 0.5, 0.6667, 0.4969], ["Si", 0.5, 0.1667, 0.4969], ["Si", 0.6667, 0.5, 0.4969], ["Si", 0.8333, 0.8333, 0.4969], ["Si", 0.6667, 1.0, 0.4969], ["Si", 0.8333, 0.3333, 0.4969], ["Si", 0.0, 0.6667, 0.4969], ["Si", 0.0, 0.1667, 0.4969], ["C", 0.1667, 0.6667, 0.4828], ["C", 0.3333, 0.0, 0.4828], ["C", 0.1667, 0.1667, 0.4828], ["C", 0.3333, 0.5, 0.4828], ["C", 0.5, 0.8333, 0.4828], ["C", 0.5, 0.3333, 0.4828], ["C", 0.6667, 0.6667, 0.4828], ["C", 0.8333, 0.0, 0.4828], ["C", 0.6667, 0.1667, 0.4828], ["C", 0.8333, 0.5, 0.4828], ["C", 0.0, 0.8333, 0.4828], ["C", 0.0, 0.3333, 0.4828], ["Si", 0.1667, 0.6667, 0.4409], ["Si", 0.3333, 0.0, 0.4409], ["Si", 0.1667, 0.1667, 0.4409], ["Si", 0.3333, 0.5, 0.4409], ["Si", 0.5, 0.8333, 0.4409], ["Si", 0.5, 0.3333, 0.4409], ["Si", 0.6667, 0.6667, 0.4409], ["Si", 0.8333, 0.0, 0.4409], ["Si", 0.6667, 0.1667, 0.4409], ["Si", 0.8333, 0.5, 0.4409], ["Si", 0.0, 0.8333, 0.4409], ["Si", 0.0, 0.3333, 0.4409], ["C", 1.0, 0.5, 0.4271], ["C", 0.1667, 0.8333, 0.4271], ["C", 0.0, 0.0, 0.4271], ["C", 0.1667, 0.3333, 0.4271], ["C", 0.3333, 0.6667, 0.4271], ["C", 0.3333, 0.1667, 0.4271], ["C", 0.5, 0.5, 0.4271], ["C", 0.6667, 0.8333, 0.4271], ["C", 0.5, 1.0, 0.4271], ["C", 0.6667, 0.3333, 0.4271], ["C", 0.8333, 0.6667, 0.4271], ["C", 0.8333, 0.1667, 0.4271], ["Si", 1.0, 0.5, 0.385], ["Si", 0.1667, 0.8333, 0.385], ["Si", 0.0, 0.0, 0.385], ["Si", 0.1667, 0.3333, 0.385], ["Si", 0.3333, 0.6667, 0.385], ["Si", 0.3333, 0.1667, 0.385], ["Si", 0.5, 0.5, 0.385], ["Si", 0.6667, 0.8333, 0.385], ["Si", 0.5, 1.0, 0.385], ["Si", 0.6667, 0.3333, 0.385], ["Si", 0.8333, 0.6667, 0.385], ["Si", 0.8333, 0.1667, 0.385], ["C", 0.1667, 0.6667, 0.371], ["C", 0.3333, 0.0, 0.371], ["C", 0.1667, 0.1667, 0.371], ["C", 0.3333, 0.5, 0.371], ["C", 0.5, 0.8333, 0.371], ["C", 0.5, 0.3333, 0.371], ["C", 0.6667, 0.6667, 0.371], ["C", 0.8333, 0.0, 0.371], ["C", 0.6667, 0.1667, 0.371], ["C", 0.8333, 0.5, 0.371], ["C", 0.0, 0.8333, 0.371], ["C", 0.0, 0.3333, 0.371], ["H", 0.1667, 0.6667, 0.3472], ["H", 0.3333, 0.0, 0.3472], ["H", 0.1667, 0.1667, 0.3472], ["H", 0.3333, 0.5, 0.3472], ["H", 0.5, 0.8333, 0.3472], ["H", 0.5, 0.3333, 0.3472], ["H", 0.6667, 0.6667, 0.3472], ["H", 0.8333, 0.0, 0.3472], ["H", 0.6667, 0.1667, 0.3472], ["H", 0.8333, 0.5, 0.3472], ["H", 0.0, 0.8333, 0.3472], ["H", 0.0, 0.3333, 0.3472], ["Si", 0.9997, 0.5038, 0.9996], ["Si", 0.1658, 0.8328, 0.0022], ["Si", 0.996, 0.0025, 0.0022], ["Si", 0.1637, 0.333, 0.9999], ["Si", 0.3313, 0.6671, 0.9991], ["Si", 0.3277, 0.1663, 0.0034], ["Si", 0.495, 0.4997, 0.9977], ["Si", 0.6655, 0.8347, 0.9983], ["Si", 0.4987, 0.9993, 0.999], ["Si", 0.666, 0.3353, 0.9986], ["Si", 0.8325, 0.6661, 0.9989], ["Si", 0.8347, 0.1767, 0.9987], ["C", 0.1667, 0.6683, 0.0142], ["C", 0.333, 0.9999, 0.0144], ["C", 0.1623, 0.1667, 0.0156], ["C", 0.3318, 0.5012, 0.0135], ["C", 0.4993, 0.8335, 0.0131], ["C", 0.4983, 0.3348, 0.0132], ["C", 0.6645, 0.6671, 0.0123], ["C", 0.8296, 0.0038, 0.013], ["C", 0.6643, 0.1678, 0.013], ["C", 0.8313, 0.5006, 0.0137], ["C", 0.9986, 0.8344, 0.0141], ["C", 0.9994, 0.3368, 0.014], ["Si", 0.1667, 0.6665, 0.0561], ["Si", 0.3338, 0.9998, 0.0564], ["Si", 0.1657, 0.167, 0.0568], ["Si", 0.3335, 0.5006, 0.0554], ["Si", 0.5002, 0.8332, 0.0554], ["Si", 0.5005, 0.3345, 0.0556], ["Si", 0.6658, 0.6664, 0.055], ["Si", 0.8322, 0.0009, 0.0556], ["Si", 0.6665, 0.167, 0.0553], ["Si", 0.8327, 0.4998, 0.0555], ["Si", 0.9995, 0.833, 0.0562], ["Si", 0.9996, 0.3339, 0.0557], ["C", 0.1667, 0.5, 0.0698], ["C", 0.3333, 0.8333, 0.0698], ["C", 0.1667, 1.0, 0.0698], ["C", 0.3333, 0.3333, 0.0698], ["C", 0.5, 0.6667, 0.0698], ["C", 0.5, 0.1667, 0.0698], ["C", 0.6667, 0.5, 0.0698], ["C", 0.8333, 0.8333, 0.0698], ["C", 0.6667, 1.0, 0.0698], ["C", 0.8333, 0.3333, 0.0698], ["C", 0.0, 0.6667, 0.0698], ["C", 0.0, 0.1667, 0.0698], ["Si", 0.1667, 0.5, 0.1119], ["Si", 0.3333, 0.8333, 0.1119], ["Si", 0.1667, 1.0, 0.1119], ["Si", 0.3333, 0.3333, 0.1119], ["Si", 0.5, 0.6667, 0.1119], ["Si", 0.5, 0.1667, 0.1119], ["Si", 0.6667, 0.5, 0.1119], ["Si", 0.8333, 0.8333, 0.1119], ["Si", 0.6667, 1.0, 0.1119], ["Si", 0.8333, 0.3333, 0.1119], ["Si", 0.0, 0.6667, 0.1119], ["Si", 0.0, 0.1667, 0.1119], ["C", 0.1667, 0.6667, 0.1259], ["C", 0.3333, 0.0, 0.1259], ["C", 0.1667, 0.1667, 0.1259], ["C", 0.3333, 0.5, 0.1259], ["C", 0.5, 0.8333, 0.1259], ["C", 0.5, 0.3333, 0.1259], ["C", 0.6667, 0.6667, 0.1259], ["C", 0.8333, 0.0, 0.1259], ["C", 0.6667, 0.1667, 0.1259], ["C", 0.8333, 0.5, 0.1259], ["C", 0.0, 0.8333, 0.1259], ["C", 0.0, 0.3333, 0.1259], ["Si", 0.1667, 0.6667, 0.1678], ["Si", 0.3333, 0.0, 0.1678], ["Si", 0.1667, 0.1667, 0.1678], ["Si", 0.3333, 0.5, 0.1678], ["Si", 0.5, 0.8333, 0.1678], ["Si", 0.5, 0.3333, 0.1678], ["Si", 0.6667, 0.6667, 0.1678], ["Si", 0.8333, 0.0, 0.1678], ["Si", 0.6667, 0.1667, 0.1678], ["Si", 0.8333, 0.5, 0.1678], ["Si", 0.0, 0.8333, 0.1678], ["Si", 0.0, 0.3333, 0.1678], ["C", 1.0, 0.5, 0.1816], ["C", 0.1667, 0.8333, 0.1816], ["C", 0.0, 0.0, 0.1816], ["C", 0.1667, 0.3333, 0.1816], ["C", 0.3333, 0.6667, 0.1816], ["C", 0.3333, 0.1667, 0.1816], ["C", 0.5, 0.5, 0.1816], ["C", 0.6667, 0.8333, 0.1816], ["C", 0.5, 1.0, 0.1816], ["C", 0.6667, 0.3333, 0.1816], ["C", 0.8333, 0.6667, 0.1816], ["C", 0.8333, 0.1667, 0.1816], ["Si", 1.0, 0.5, 0.2237], ["Si", 0.1667, 0.8333, 0.2237], ["Si", 0.0, 0.0, 0.2237], ["Si", 0.1667, 0.3333, 0.2237], ["Si", 0.3333, 0.6667, 0.2237], ["Si", 0.3333, 0.1667, 0.2237], ["Si", 0.5, 0.5, 0.2237], ["Si", 0.6667, 0.8333, 0.2237], ["Si", 0.5, 1.0, 0.2237], ["Si", 0.6667, 0.3333, 0.2237], ["Si", 0.8333, 0.6667, 0.2237], ["Si", 0.8333, 0.1667, 0.2237], ["C", 0.1667, 0.6667, 0.2377], ["C", 0.3333, 0.0, 0.2377], ["C", 0.1667, 0.1667, 0.2377], ["C", 0.3333, 0.5, 0.2377], ["C", 0.5, 0.8333, 0.2377], ["C", 0.5, 0.3333, 0.2377], ["C", 0.6667, 0.6667, 0.2377], ["C", 0.8333, 0.0, 0.2377], ["C", 0.6667, 0.1667, 0.2377], ["C", 0.8333, 0.5, 0.2377], ["C", 0.0, 0.8333, 0.2377], ["C", 0.0, 0.3333, 0.2377], ["H", 0.1667, 0.6667, 0.2615], ["H", 0.3333, 0.0, 0.2615], ["H", 0.1667, 0.1667, 0.2615], ["H", 0.3333, 0.5, 0.2615], ["H", 0.5, 0.8333, 0.2615], ["H", 0.5, 0.3333, 0.2615], ["H", 0.6667, 0.6667, 0.2615], ["H", 0.8333, 0.0, 0.2615], ["H", 0.6667, 0.1667, 0.2615], ["H", 0.8333, 0.5, 0.2615], ["H", 0.0, 0.8333, 0.2615], ["H", 0.0, 0.3333, 0.2615], ["O", 0.7822, 0.1855, 0.8871], ["Y", 0.178, 0.0485, 0.6777], ["O", 0.3395, 0.3531, 0.9024], ["Y", 0.8719, 0.4012, 0.9282], ["O", 0.4793, 0.7841, 0.8187], ["O", 0.2897, 0.2424, 0.8226], ["O", 0.3888, 0.1877, 0.7033], ["Y", 0.1839, 0.5522, 0.7433], ["O", 0.4831, 0.9962, 0.6471], ["O", 0.1916, 0.8019, 0.8882], ["O", 0.3877, 0.7148, 0.7207], ["O", 0.9738, 0.4846, 0.8222], ["O", 0.1927, 0.3688, 0.72], ["O", 0.2951, 0.0709, 0.9158], ["Y", 0.8842, 0.5165, 0.6771], ["O", 0.3718, 0.1075, 0.8627], ["O", 0.5484, 0.2833, 0.7634], ["O", 0.8336, 0.1954, 0.9621], ["Y", 0.6908, 0.9948, 0.8002], ["O", 0.1717, 0.3055, 0.6457], ["O", 0.1618, 0.3235, 0.9646], ["O", 0.1861, 0.9026, 0.7109], ["O", 0.6209, 0.3149, 0.8999], ["Ta", 0.1773, 0.9622, 0.8758], ["O", 0.6632, 0.8196, 0.7007], ["O", 0.9489, 0.3535, 0.7542], ["Ta", 0.5834, 0.1487, 0.8722], ["O", 0.8414, 0.675, 0.963], ["O", 0.4738, 0.9806, 0.7096], ["Y", 0.2713, 0.4815, 0.9313], ["O", 0.8312, 0.6495, 0.6446], ["O", 0.0058, 0.0351, 0.7043], ["O", 0.7027, 0.893, 0.76], ["O", 0.4018, 0.6922, 0.9007], ["O", 0.7425, 0.346, 0.7137], ["O", 0.4784, 0.5071, 0.7027], ["O", 0.7881, 0.6284, 0.8358], ["Y", 0.1074, 0.0541, 0.799], ["Ta", 0.343, 0.8396, 0.8022], ["O", 0.8235, 0.6481, 0.7038], ["O", 0.6653, 0.3368, 0.9621], ["Y", 0.6877, 0.0278, 0.9338], ["O", 0.0252, 0.8961, 0.9106], ["Ta", 0.5872, 0.8916, 0.7286], ["O", 0.4939, 0.9881, 0.9624], ["O", 0.7511, 0.2358, 0.7907], ["O", 0.4987, 0.4545, 0.853], ["Y", 0.1001, 0.5606, 0.8661], ["Y", 0.4866, 0.2205, 0.8121], ["O", 0.7828, 0.9602, 0.8449], ["Y", 0.9874, 0.7495, 0.7343], ["Y", 0.6601, 0.6453, 0.6753], ["O", 0.0026, 0.0016, 0.6443], ["Y", 0.3537, 0.0334, 0.7434], ["O", 0.5534, 0.0547, 0.8348], ["O", 0.8538, 0.5459, 0.767], ["O", 0.9468, 0.1329, 0.7893], ["O", 0.4936, 0.9471, 0.7689], ["Y", 0.2901, 0.799, 0.6827], ["O", 0.2701, 0.4891, 0.855], ["O", 0.6808, 0.8262, 0.6441], ["Ta", 0.9832, 0.3335, 0.8013], ["O", 0.9993, 0.0024, 0.9649], ["Y", 0.3933, 0.344, 0.7339], ["O", 0.0213, 0.5029, 0.6449], ["O", 0.0766, 0.4454, 0.9071], ["O", 0.3307, 0.6676, 0.6475], ["O", 0.2052, 0.747, 0.8321], ["O", 0.4826, 0.4882, 0.9611], ["O", 0.677, 0.3403, 0.6474], ["O", 0.0038, 0.5153, 0.9641], ["Ta", 0.2951, 0.3311, 0.8603], ["O", 0.3057, 0.1519, 0.9669], ["O", 0.675, 0.8456, 0.9613], ["O", 0.5144, 0.0, 0.9014], ["O", 0.1737, 0.8448, 0.9639], ["O", 0.7514, 0.086, 0.7128], ["Y", 0.0039, 0.1704, 0.7388], ["O", 0.3252, 0.6691, 0.9627], ["Y", 0.507, 0.6795, 0.8611], ["Y", 0.3365, 0.8231, 0.9272], ["O", 0.1757, 0.8607, 0.6473], ["O", 0.8277, 0.9801, 0.9059], ["O", 0.9957, 0.8476, 0.7773], ["O", 0.8079, 0.1614, 0.647], ["O", 0.1051, 0.1336, 0.8731], ["Y", 0.302, 0.4795, 0.6753], ["O", 0.8869, 0.5399, 0.8867], ["O", 0.2082, 0.1505, 0.7565], ["O", 0.658, 0.327, 0.8455], ["O", 0.6671, 0.6332, 0.8921], ["O", 0.484, 0.4996, 0.6444], ["Y", 0.6194, 0.162, 0.6806], ["O", 0.3149, 0.0078, 0.797], ["O", 0.2016, 0.7334, 0.7729], ["O", 0.0811, 0.6138, 0.7081], ["Ta", 0.7135, 0.5087, 0.8677], ["Y", 0.8325, 0.0037, 0.6737], ["Y", 0.9821, 0.6924, 0.8092], ["O", 0.0726, 0.9032, 0.8409], ["Ta", 0.9014, 0.1013, 0.8706], ["O", 0.9855, 0.2617, 0.8423], ["Y", 0.4739, 0.3059, 0.9346], ["Ta", 0.1465, 0.9861, 0.9444], ["O", 0.1695, 0.434, 0.7878], ["Y", 0.7901, 0.775, 0.9285], ["Ta", 0.762, 0.3555, 0.7553]]}, "structure_after_r2scan": {"lattice_angstrom": [[9.228, 5.328, 0.0], [-9.228, 5.328, 0.0], [0.0, 0.0, 45.02]], "sites_fractional": [["Si", 0.0023, 0.4965, 0.6085], ["Si", 0.1641, 0.8314, 0.6107], ["Si", 0.999, 0.9953, 0.6085], ["Si", 0.164, 0.3278, 0.6094], ["Si", 0.3332, 0.6656, 0.6098], ["Si", 0.3346, 0.1664, 0.6003], ["Si", 0.494, 0.4991, 0.6089], ["Si", 0.6675, 0.8289, 0.609], ["Si", 0.5004, 0.9987, 0.6108], ["Si", 0.6701, 0.3346, 0.6107], ["Si", 0.8333, 0.6608, 0.6094], ["Si", 0.8288, 0.1661, 0.6101], ["C", 0.1682, 0.6683, 0.5955], ["C", 0.3327, 0.9972, 0.5956], ["C", 0.1656, 0.1631, 0.5941], ["C", 0.3285, 0.4976, 0.5948], ["C", 0.5007, 0.8328, 0.5959], ["C", 0.5019, 0.3345, 0.5954], ["C", 0.6659, 0.6623, 0.5949], ["C", 0.8334, 0.9997, 0.5956], ["C", 0.6634, 0.1655, 0.5956], ["C", 0.8341, 0.4967, 0.5947], ["C", 0.9993, 0.83, 0.5953], ["C", 0.9982, 0.3279, 0.595], ["Si", 0.1666, 0.667, 0.5535], ["Si", 0.3331, 0.9986, 0.5523], ["Si", 0.1657, 0.1662, 0.5518], ["Si", 0.332, 0.5003, 0.5531], ["Si", 0.5005, 0.8333, 0.5536], ["Si", 0.5015, 0.3344, 0.5523], ["Si", 0.6665, 0.666, 0.5532], ["Si", 0.833, 0.9999, 0.5534], ["Si", 0.6666, 0.1666, 0.5536], ["Si", 0.8335, 0.4991, 0.5532], ["Si", 0.9993, 0.8317, 0.5533], ["Si", 0.9994, 0.3323, 0.5533], ["C", 0.1667, 0.5, 0.5389], ["C", 0.3333, 0.8333, 0.5389], ["C", 0.1667, 1.0, 0.5389], ["C", 0.3333, 0.3333, 0.5389], ["C", 0.5, 0.6667, 0.5389], ["C", 0.5, 0.1667, 0.5389], ["C", 0.6667, 0.5, 0.5389], ["C", 0.8333, 0.8333, 0.5389], ["C", 0.6667, 1.0, 0.5389], ["C", 0.8333, 0.3333, 0.5389], ["C", 0.0, 0.6667, 0.5389], ["C", 0.0, 0.1667, 0.5389], ["Si", 0.1667, 0.5, 0.4969], ["Si", 0.3333, 0.8333, 0.4969], ["Si", 0.1667, 1.0, 0.4969], ["Si", 0.3333, 0.3333, 0.4969], ["Si", 0.5, 0.6667, 0.4969], ["Si", 0.5, 0.1667, 0.4969], ["Si", 0.6667, 0.5, 0.4969], ["Si", 0.8333, 0.8333, 0.4969], ["Si", 0.6667, 1.0, 0.4969], ["Si", 0.8333, 0.3333, 0.4969], ["Si", 0.0, 0.6667, 0.4969], ["Si", 0.0, 0.1667, 0.4969], ["C", 0.1667, 0.6667, 0.4828], ["C", 0.3333, 0.0, 0.4828], ["C", 0.1667, 0.1667, 0.4828], ["C", 0.3333, 0.5, 0.4828], ["C", 0.5, 0.8333, 0.4828], ["C", 0.5, 0.3333, 0.4828], ["C", 0.6667, 0.6667, 0.4828], ["C", 0.8333, 0.0, 0.4828], ["C", 0.6667, 0.1667, 0.4828], ["C", 0.8333, 0.5, 0.4828], ["C", 0.0, 0.8333, 0.4828], ["C", 0.0, 0.3333, 0.4828], ["Si", 0.1667, 0.6667, 0.4409], ["Si", 0.3333, 0.0, 0.4409], ["Si", 0.1667, 0.1667, 0.4409], ["Si", 0.3333, 0.5, 0.4409], ["Si", 0.5, 0.8333, 0.4409], ["Si", 0.5, 0.3333, 0.4409], ["Si", 0.6667, 0.6667, 0.4409], ["Si", 0.8333, 0.0, 0.4409], ["Si", 0.6667, 0.1667, 0.4409], ["Si", 0.8333, 0.5, 0.4409], ["Si", 0.0, 0.8333, 0.4409], ["Si", 0.0, 0.3333, 0.4409], ["C", 1.0, 0.5, 0.4271], ["C", 0.1667, 0.8333, 0.4271], ["C", 0.0, 0.0, 0.4271], ["C", 0.1667, 0.3333, 0.4271], ["C", 0.3333, 0.6667, 0.4271], ["C", 0.3333, 0.1667, 0.4271], ["C", 0.5, 0.5, 0.4271], ["C", 0.6667, 0.8333, 0.4271], ["C", 0.5, 1.0, 0.4271], ["C", 0.6667, 0.3333, 0.4271], ["C", 0.8333, 0.6667, 0.4271], ["C", 0.8333, 0.1667, 0.4271], ["Si", 1.0, 0.5, 0.385], ["Si", 0.1667, 0.8333, 0.385], ["Si", 0.0, 0.0, 0.385], ["Si", 0.1667, 0.3333, 0.385], ["Si", 0.3333, 0.6667, 0.385], ["Si", 0.3333, 0.1667, 0.385], ["Si", 0.5, 0.5, 0.385], ["Si", 0.6667, 0.8333, 0.385], ["Si", 0.5, 1.0, 0.385], ["Si", 0.6667, 0.3333, 0.385], ["Si", 0.8333, 0.6667, 0.385], ["Si", 0.8333, 0.1667, 0.385], ["C", 0.1667, 0.6667, 0.371], ["C", 0.3333, 0.0, 0.371], ["C", 0.1667, 0.1667, 0.371], ["C", 0.3333, 0.5, 0.371], ["C", 0.5, 0.8333, 0.371], ["C", 0.5, 0.3333, 0.371], ["C", 0.6667, 0.6667, 0.371], ["C", 0.8333, 0.0, 0.371], ["C", 0.6667, 0.1667, 0.371], ["C", 0.8333, 0.5, 0.371], ["C", 0.0, 0.8333, 0.371], ["C", 0.0, 0.3333, 0.371], ["H", 0.1667, 0.6667, 0.3472], ["H", 0.3333, 0.0, 0.3472], ["H", 0.1667, 0.1667, 0.3472], ["H", 0.3333, 0.5, 0.3472], ["H", 0.5, 0.8333, 0.3472], ["H", 0.5, 0.3333, 0.3472], ["H", 0.6667, 0.6667, 0.3472], ["H", 0.8333, 0.0, 0.3472], ["H", 0.6667, 0.1667, 0.3472], ["H", 0.8333, 0.5, 0.3472], ["H", 0.0, 0.8333, 0.3472], ["H", 0.0, 0.3333, 0.3472], ["Si", 0.0024, 0.5038, 0.9996], ["Si", 0.1683, 0.8333, 0.0022], ["Si", 0.999, 0.0021, 0.0019], ["Si", 0.1658, 0.3331, 0.9995], ["Si", 0.3338, 0.6676, 0.9991], ["Si", 0.3315, 0.1677, 0.0035], ["Si", 0.4979, 0.4997, 0.9978], ["Si", 0.6686, 0.8349, 0.9982], ["Si", 0.5023, 1.0, 0.9989], ["Si", 0.67, 0.3355, 0.9989], ["Si", 0.8345, 0.6654, 0.9988], ["Si", 0.8376, 0.1766, 0.9989], ["C", 0.169, 0.6688, 0.0141], ["C", 0.3357, 0.0006, 0.0142], ["C", 0.1648, 0.167, 0.0153], ["C", 0.3339, 0.5012, 0.0132], ["C", 0.5019, 0.8337, 0.0129], ["C", 0.5015, 0.3352, 0.0133], ["C", 0.6669, 0.6671, 0.0121], ["C", 0.8329, 0.0039, 0.0128], ["C", 0.6671, 0.1678, 0.0131], ["C", 0.8342, 0.501, 0.0138], ["C", 0.0007, 0.8342, 0.0139], ["C", 0.0021, 0.337, 0.014], ["Si", 0.167, 0.6667, 0.056], ["Si", 0.3342, 0.9997, 0.0563], ["Si", 0.1658, 0.167, 0.0566], ["Si", 0.3336, 0.5005, 0.0553], ["Si", 0.5006, 0.8331, 0.0553], ["Si", 0.5009, 0.3344, 0.0557], ["Si", 0.6661, 0.6664, 0.0549], ["Si", 0.8328, 0.0009, 0.0555], ["Si", 0.6668, 0.1668, 0.0554], ["Si", 0.8331, 0.4998, 0.0555], ["Si", 0.9998, 0.8329, 0.056], ["Si", 0.0001, 0.3339, 0.0557], ["C", 0.1667, 0.5, 0.0698], ["C", 0.3333, 0.8333, 0.0698], ["C", 0.1667, 1.0, 0.0698], ["C", 0.3333, 0.3333, 0.0698], ["C", 0.5, 0.6667, 0.0698], ["C", 0.5, 0.1667, 0.0698], ["C", 0.6667, 0.5, 0.0698], ["C", 0.8333, 0.8333, 0.0698], ["C", 0.6667, 1.0, 0.0698], ["C", 0.8333, 0.3333, 0.0698], ["C", 0.0, 0.6667, 0.0698], ["C", 0.0, 0.1667, 0.0698], ["Si", 0.1667, 0.5, 0.1119], ["Si", 0.3333, 0.8333, 0.1119], ["Si", 0.1667, 1.0, 0.1119], ["Si", 0.3333, 0.3333, 0.1119], ["Si", 0.5, 0.6667, 0.1119], ["Si", 0.5, 0.1667, 0.1119], ["Si", 0.6667, 0.5, 0.1119], ["Si", 0.8333, 0.8333, 0.1119], ["Si", 0.6667, 1.0, 0.1119], ["Si", 0.8333, 0.3333, 0.1119], ["Si", 0.0, 0.6667, 0.1119], ["Si", 0.0, 0.1667, 0.1119], ["C", 0.1667, 0.6667, 0.1259], ["C", 0.3333, 0.0, 0.1259], ["C", 0.1667, 0.1667, 0.1259], ["C", 0.3333, 0.5, 0.1259], ["C", 0.5, 0.8333, 0.1259], ["C", 0.5, 0.3333, 0.1259], ["C", 0.6667, 0.6667, 0.1259], ["C", 0.8333, 0.0, 0.1259], ["C", 0.6667, 0.1667, 0.1259], ["C", 0.8333, 0.5, 0.1259], ["C", 0.0, 0.8333, 0.1259], ["C", 0.0, 0.3333, 0.1259], ["Si", 0.1667, 0.6667, 0.1678], ["Si", 0.3333, 0.0, 0.1678], ["Si", 0.1667, 0.1667, 0.1678], ["Si", 0.3333, 0.5, 0.1678], ["Si", 0.5, 0.8333, 0.1678], ["Si", 0.5, 0.3333, 0.1678], ["Si", 0.6667, 0.6667, 0.1678], ["Si", 0.8333, 0.0, 0.1678], ["Si", 0.6667, 0.1667, 0.1678], ["Si", 0.8333, 0.5, 0.1678], ["Si", 0.0, 0.8333, 0.1678], ["Si", 0.0, 0.3333, 0.1678], ["C", 1.0, 0.5, 0.1816], ["C", 0.1667, 0.8333, 0.1816], ["C", 0.0, 0.0, 0.1816], ["C", 0.1667, 0.3333, 0.1816], ["C", 0.3333, 0.6667, 0.1816], ["C", 0.3333, 0.1667, 0.1816], ["C", 0.5, 0.5, 0.1816], ["C", 0.6667, 0.8333, 0.1816], ["C", 0.5, 1.0, 0.1816], ["C", 0.6667, 0.3333, 0.1816], ["C", 0.8333, 0.6667, 0.1816], ["C", 0.8333, 0.1667, 0.1816], ["Si", 1.0, 0.5, 0.2237], ["Si", 0.1667, 0.8333, 0.2237], ["Si", 0.0, 0.0, 0.2237], ["Si", 0.1667, 0.3333, 0.2237], ["Si", 0.3333, 0.6667, 0.2237], ["Si", 0.3333, 0.1667, 0.2237], ["Si", 0.5, 0.5, 0.2237], ["Si", 0.6667, 0.8333, 0.2237], ["Si", 0.5, 1.0, 0.2237], ["Si", 0.6667, 0.3333, 0.2237], ["Si", 0.8333, 0.6667, 0.2237], ["Si", 0.8333, 0.1667, 0.2237], ["C", 0.1667, 0.6667, 0.2377], ["C", 0.3333, 0.0, 0.2377], ["C", 0.1667, 0.1667, 0.2377], ["C", 0.3333, 0.5, 0.2377], ["C", 0.5, 0.8333, 0.2377], ["C", 0.5, 0.3333, 0.2377], ["C", 0.6667, 0.6667, 0.2377], ["C", 0.8333, 0.0, 0.2377], ["C", 0.6667, 0.1667, 0.2377], ["C", 0.8333, 0.5, 0.2377], ["C", 0.0, 0.8333, 0.2377], ["C", 0.0, 0.3333, 0.2377], ["H", 0.1667, 0.6667, 0.2615], ["H", 0.3333, 0.0, 0.2615], ["H", 0.1667, 0.1667, 0.2615], ["H", 0.3333, 0.5, 0.2615], ["H", 0.5, 0.8333, 0.2615], ["H", 0.5, 0.3333, 0.2615], ["H", 0.6667, 0.6667, 0.2615], ["H", 0.8333, 0.0, 0.2615], ["H", 0.6667, 0.1667, 0.2615], ["H", 0.8333, 0.5, 0.2615], ["H", 0.0, 0.8333, 0.2615], ["H", 0.0, 0.3333, 0.2615], ["O", 0.7984, 0.194, 0.8872], ["Y", 0.1745, 0.0269, 0.6785], ["O", 0.3584, 0.3572, 0.9026], ["Y", 0.8835, 0.4017, 0.9282], ["O", 0.5196, 0.7945, 0.8191], ["O", 0.33, 0.258, 0.8222], ["O", 0.3872, 0.1677, 0.6988], ["Y", 0.2152, 0.56, 0.7435], ["O", 0.4869, 0.9969, 0.6473], ["O", 0.2076, 0.804, 0.8873], ["O", 0.4258, 0.7301, 0.7259], ["O", 0.9929, 0.4993, 0.8216], ["O", 0.1933, 0.3509, 0.7219], ["O", 0.3113, 0.07, 0.9163], ["Y", 0.9268, 0.5468, 0.6797], ["O", 0.3927, 0.1126, 0.8635], ["O", 0.5751, 0.3044, 0.7612], ["O", 0.839, 0.1955, 0.9623], ["Y", 0.7255, 0.0098, 0.8007], ["O", 0.1643, 0.3051, 0.645], ["O", 0.1653, 0.3232, 0.9641], ["O", 0.1596, 0.8679, 0.7119], ["O", 0.6384, 0.3201, 0.9001], ["Ta", 0.1974, 0.9668, 0.876], ["O", 0.6909, 0.824, 0.7035], ["O", 0.9749, 0.3785, 0.7549], ["Ta", 0.6006, 0.1571, 0.8726], ["O", 0.8433, 0.6719, 0.9628], ["O", 0.4881, 0.9829, 0.7105], ["Y", 0.2868, 0.4842, 0.9319], ["O", 0.8367, 0.6517, 0.6454], ["O", 0.0029, 0.0214, 0.7067], ["O", 0.7671, 0.9357, 0.7575], ["O", 0.4193, 0.697, 0.902], ["O", 0.774, 0.3624, 0.7124], ["O", 0.4688, 0.5029, 0.7024], ["O", 0.8205, 0.6395, 0.8348], ["Y", 0.14, 0.0759, 0.7998], ["Ta", 0.3794, 0.8471, 0.8044], ["O", 0.8252, 0.6451, 0.7048], ["O", 0.673, 0.3377, 0.9624], ["Y", 0.6985, 0.0297, 0.9337], ["O", 0.0437, 0.9031, 0.9099], ["Ta", 0.6101, 0.9053, 0.73], ["O", 0.5019, 0.9913, 0.9622], ["O", 0.7708, 0.2513, 0.7891], ["O", 0.5264, 0.4711, 0.8546], ["Y", 0.1153, 0.5592, 0.8662], ["Y", 0.5239, 0.2271, 0.809], ["O", 0.8208, 0.9791, 0.8443], ["Y", 0.9379, 0.8167, 0.7337], ["Y", 0.6554, 0.635, 0.6756], ["O", 0.0096, 0.0009, 0.6446], ["Y", 0.3312, 0.9894, 0.7456], ["O", 0.5792, 0.0627, 0.8341], ["O", 0.8688, 0.5691, 0.7658], ["O", 0.9778, 0.1545, 0.789], ["O", 0.5327, 0.9515, 0.7693], ["Y", 0.3151, 0.8053, 0.6805], ["O", 0.2924, 0.4943, 0.8552], ["O", 0.6775, 0.823, 0.645], ["Ta", 0.0063, 0.3518, 0.801], ["O", 0.0034, 0.999, 0.9643], ["Y", 0.3999, 0.3258, 0.7308], ["O", 0.0132, 0.4923, 0.6437], ["O", 0.0907, 0.4443, 0.9072], ["O", 0.3365, 0.6672, 0.6464], ["O", 0.2361, 0.747, 0.8322], ["O", 0.4866, 0.4863, 0.9612], ["O", 0.6707, 0.3395, 0.647], ["O", 0.0098, 0.5158, 0.9641], ["Ta", 0.3237, 0.3402, 0.8601], ["O", 0.3138, 0.1568, 0.9668], ["O", 0.682, 0.8471, 0.9611], ["O", 0.5292, 0.0035, 0.9008], ["O", 0.1784, 0.847, 0.9634], ["O", 0.7683, 0.0978, 0.7107], ["Y", 0.9823, 0.1723, 0.738], ["O", 0.3301, 0.6703, 0.9627], ["Y", 0.5273, 0.6855, 0.8627], ["Y", 0.3479, 0.827, 0.9273], ["O", 0.1762, 0.8485, 0.6475], ["O", 0.8475, 0.9919, 0.9058], ["O", 0.0268, 0.8699, 0.7777], ["O", 0.8078, 0.1586, 0.6464], ["O", 0.1287, 0.1456, 0.8714], ["Y", 0.2812, 0.4727, 0.6761], ["O", 0.9061, 0.5435, 0.8868], ["O", 0.2444, 0.1376, 0.7571], ["O", 0.6758, 0.3359, 0.8455], ["O", 0.6977, 0.651, 0.8911], ["O", 0.4782, 0.4948, 0.6444], ["Y", 0.625, 0.1729, 0.6803], ["O", 0.347, 0.0108, 0.7979], ["O", 0.2453, 0.7519, 0.7725], ["O", 0.149, 0.5892, 0.6986], ["Ta", 0.7395, 0.5222, 0.8666], ["Y", 0.8373, 0.0031, 0.6722], ["Y", 0.0159, 0.7094, 0.8072], ["O", 0.1033, 0.9138, 0.8398], ["Ta", 0.9269, 0.1176, 0.8713], ["O", 0.0013, 0.2783, 0.8425], ["Y", 0.4882, 0.3072, 0.9349], ["Ta", 0.1591, 0.9931, 0.9446], ["O", 0.1948, 0.4541, 0.7893], ["Y", 0.8087, 0.7857, 0.929], ["Ta", 0.7837, 0.3798, 0.7542]]}, "definitions": "The barrier for holes is the channel's valence edge less the insulator's, and that for electrons is the insulator's conduction edge less the channel's. By our own rule, the glass's valence edge passes over one filled level for every 20 anions, which in oxides usually puts it 0.2 to 0.7 eV under the highest, and with nitrogen can put it further. Its conduction edge passes over up to as many empty levels that are spread over fewer than ten atoms.", "run_times": ["r²SCAN and HSE06 on the channel's crystal (8 atoms): 8 s on 16 vCPUs (Intel Xeon).", "melt, quench and vibrations of the glass with PET-MAD, 6 runs (101 atoms): 1,270 to 1,423 s each on 4 vCPUs (AMD EPYC).", "r²SCAN relaxation of the glass in the DFT code, 6 runs (101 atoms): 115 to 1,038 s each on 16 vCPUs (AMD EPYC, Intel Xeon).", "levels of the glass in the DFT code, once with HSE06 and twice with dielectric-dependent PBE0, 6 runs (101 atoms): 307 to 433 s each on 16 vCPUs (Intel Xeon).", "melt and quench of the insulator on the channel with PET-MAD, 10 runs (275 atoms): 508 to 1,639 s each on 16 vCPUs (AMD EPYC, Intel Xeon).", "r²SCAN relaxation of the stack in the DFT code, 10 runs (371 atoms): 217 to 518 s each on 16 vCPUs (Intel Xeon)."]}